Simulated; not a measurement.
{"film": "amorphous InGaZnO₄ (cooled at 270 K/ps)", "defect": "an oxygen vacancy", "method": "Plane-wave PAW DFT in VASP 6.6.1, with the potentials In_d, Ga_d_GW, Zn, O and H, at 450 eV, in a periodic amorphous cell of about 72 metal atoms, made self-consistent at the one k-point (¼, ¼, ¼). Each run begins with a rough one in PBEsol, which in a charged cell gives a BRMIX warning, as it starts from neutral atoms. Every run is a single point at a structure that r²SCAN relaxed in our DFT code, in a cell that a learned potential had quenched. A defect's structure is a minimum from a search about one site. It needn't be the lowest there, nor its charge the stable one. The cell has one defect for about 100 O, and a uniform background cancels any charge. Its O are matched to the perfect film's by the least movement, which also names any vacant site, and a distance from the defect is from the nearest of that site and its H. r²SCAN and LAK are meta-GGAs, and HSE06 is a screened hybrid. A shift is a core electron's binding energy, as XPS sees it, less its element's mean in the perfect cell. An initial-state shift has no hole, and is that of the depth of r²SCAN's 1s level, for the metals too. A shift with the hole comes from the cost in total energy of taking an electron from one atom's O 1s, In 3d, Ga 2p or Zn 2p shell and out of the cell, while the valence electrons relax, without spin, and the atoms and the other core electrons are held. That cost less the 1s level's depth is set against its mean over eight O, or two atoms of that metal, drawn at random from the perfect cell, and the difference is added to the initial-state shift. A defect's cell is aligned with the perfect one on the levels of the half of the atoms that lie furthest from the defect. The atoms described are any hydroxyl's O, the nearest metal to any H on metal and, where electrons are trapped, the nearby metal or pair of metals whose spheres gain most s electrons in r²SCAN. Beside an H, those must also match the metals that hold the electrons in our DFT code. If that leaves no O or no metal, the most changed one is added, which is that within 4 Å whose 1s level the defect moves most, up or down. In, Ga and Zn count as bonded to O within 2.65, 2.35 and 2.5 Å, and to H within 2.45, 2.2 and 2.25, and H to O within 1.3.", "film's_making": "The film is modelled by 8 cubic, periodic and stoichiometric cells of 168 atoms, with no surface and no hydrogen of their own. A learned potential cooled each from a melt, at 270 K/ps from 1,900 to 700 K, at no pressure. r²SCAN relaxed the cells to zero pressure, though a cube keeps a shear stress of about 1 GPa, and aged them: it put a vacancy (neutral, and +2) or a proton at each O, or a hydride beside each metal atom, relaxed, undid that and relaxed again, and kept any form that was over 0.04 eV lower with no O–O or metal–metal bond. A wider search can still find lower ones. A sputtered or ALD film isn't made so, and its structure may differ.", "known_errors": "An initial-state shift can have the wrong sign beside a defect: in our first 450 or so defects, r²SCAN's hole added 0.4 to 1.0 eV at a hydroxyl, and took 0.3 to 1.0 eV from a metal with trapped electrons, 0.2 ± 0.1 from a hydride's metal and 0.1 ± 0.2 from an O beside a vacancy. Beside a charged defect that was alone, with no free carriers, the shifts would be roughly 0.2 eV higher for each positive charge and lower for each negative one, which can be 100% of them, and that isn't added. The few drawn atoms leave the zero of the shifts with a hole unsure by about 0.04 eV, or 8% of a shift of 0.5 eV. In five defects' cells, a cutoff of 600 eV or four k-points moved r²SCAN's shifts by at most 0.01 eV, or 2% of their mean size. Between gases, such shifts were within about 5% of those of PySCF with all electrons, though each metal had only two or three gases. No larger cell was tried, and no second code has repeated a film.", "lab_check": "Against hydroxyls' measured O 1s shifts in eight crystalline hydroxides and oxyhydroxides, r²SCAN's were 14% (0.16 eV) off on average, mostly too small, which passes our bar of 25%. LAK's and HSE06's were 12% off. In amorphous InGaZnO₄, ZnGa₂O₄ and ZnAl₂O₄, seven separations of O 1s from a metal's line, less the same in that metal's own oxide, were 92% (0.23 eV) off in r²SCAN, which misses that bar, though the sources themselves scatter by 0.1 to 0.3 eV. The shifts of metal–metal bonds in GaSe and InSe had the right sign and were 33% too small, but are too few for a test. No shift at a vacancy or a hydride was checked.", "series": "XPS shifts: oxygen vacancies in amorphous InGaZnO₄ (cooled at 270 K/ps)", "cell": {"name": "cell 6, site 80", "atoms_with_no_defect": "In24 Ga24 Zn24 O96", "side_Å": 12.91, "film's_density_g/cm³": 5.75}, "charge": "+2", "metals_about_the_vacant_site_in_the_perfect_film": "In2Zn", "atoms_within_4_Å_of_the_defect_or_described_below,_by_their_numbers_in_this_cell,_xyz_in_Å": "the vacant site: 0.00 0.00 0.00; Zn 48: -1.27 -1.35 0.73; In 11: -0.47 1.94 0.31; O 129: -1.70 0.34 1.33; O 156: 1.12 1.21 1.46; O 119: -1.43 1.49 -1.54; In 5: -0.80 -0.39 -2.48; O 87: -2.34 -1.13 -1.10; Ga 42: 0.43 0.51 3.01; O 77: 0.37 -1.30 2.77; O 86: 0.83 0.84 -2.87; O 140: 0.11 -2.19 -2.30; O 107: -0.69 -3.08 0.45; Ga 45: 1.98 1.80 -1.84; O 155: 1.13 2.99 -0.79; O 159: 3.11 0.88 -0.64; Ga 31: 2.91 1.57 1.13; Zn 70: -3.31 0.56 -1.36; O 123: 2.83 -2.28 -0.89; Zn 52: 1.99 -1.96 -2.66; O 164: -1.33 3.56 1.13", "atoms": [{"line": "O 1s of atom 107", "is": "the most changed O within 4 Å", "neighbours_(and_how_many_O_each_metal_has)": "Zn at 1.85 Å (3 O), In at 2.03 Å (4 O), In at 2.22 Å (6 O)", "from_the_defect_Å": 3.19, "in_the_perfect_film": "Zn at 1.96 Å (4 O), In at 2.03 Å (5 O), In at 2.13 Å (6 O)", "moved_from_there_Å": 0.08, "initial-state_shift_in_r²SCAN_eV": 0.26, "of_which_the_change_from_the_perfect_film_eV": 0.76, "shift_with_the_hole_eV": {"r²SCAN": 0.08, "LAK": 0.08, "HSE06": 0.08}}, {"line": "Zn 2p of atom 48", "is": "the most changed metal within 4 Å", "neighbours": "O at 1.85, 1.85 and 2.13 Å; nearest metal In at 3.23 Å", "from_the_defect_Å": 1.99, "in_the_perfect_film": "O at 1.92, 1.93, 1.96 and 2.14 Å; nearest metal In at 3.00 Å", "moved_from_there_Å": 0.13, "initial-state_shift_in_r²SCAN_eV": 0.85, "of_which_the_change_from_the_perfect_film_eV": 1.59, "shift_with_the_hole_eV": {"r²SCAN": 0.6, "LAK": 0.63, "HSE06": 0.63}}], "other_atoms_within_4_Å": {"columns": "the atom (and its neighbours), its distance from the defect in Å, its initial-state shift in r²SCAN, and the change in that from the perfect film, in eV", "rows": ["In 11 (5 O) 2.02 0.03 0.49", "O 129 (In2Zn, was InGaZn) 2.19 -0.18 0.19", "O 156 (InGa2) 2.20 0.44 0.46", "O 119 (In2GaZn) 2.57 0.67 0.74", "In 5 (5 O, was 6 O) 2.64 -0.06 0.61", "O 87 (In2Zn2) 2.82 0.02 0.56", "Ga 42 (4 O) 3.08 0.13 0.14", "O 77 (Ga2) 3.09 -0.01 0.27", "O 86 (In2Ga) 3.11 -0.01 0.17", "O 140 (In2Zn, was In2Zn2) 3.18 -0.53 -0.27", "Ga 45 (4 O) 3.25 0.04 0.04", "O 155 (InGaZn) 3.29 0.07 0.04", "O 159 (In2Ga2) 3.30 0.40 -0.05", "Ga 31 (4 O) 3.50 -0.03 0.06", "Zn 70 (4 O) 3.62 0.14 0.33", "O 123 (InGaZn) 3.74 -0.17 0.08", "Zn 52 (5 O) 3.86 -0.22 -0.03", "O 164 (In2Zn) 3.97 -0.42 0.00"]}, "initial-state_shifts_in_r²SCAN_of_the_cell's_95_O": {"mean_change_from_the_perfect_film_of_the_12_within_4_Å_eV": 0.25, "greatest_eV": {"here": 0.92, "at_the_same_sites_in_the_perfect_film": 0.85}, "number_over_+0.8_eV": {"here": 3, "at_the_same_sites_in_the_perfect_film": 1}}, "rough_addition_to_the_shifts_beside_the_defect_if_it_were_alone,_with_no_background_or_free_carriers,_as_a_point_charge_in_the_film's_calculated_static_permittivity_eV": 0.42, "mean_seconds_for_one_hole_on_16_vCPUs,_with_the_last_two_starting_from_r²SCAN's_orbitals": {"the start in PBEsol": 296, "r²SCAN": 466, "LAK": 565, "HSE06": 2786}, "run_times": ["r²SCAN ground state, with core levels and field gradients, in VASP, 2 runs (167 to 168 atoms): 442 to 670 s each on 16 vCPUs (AMD EPYC, Intel Xeon).", "single points with a core hole in r²SCAN, then LAK, then HSE06, in VASP, 2 runs (167 atoms): 3,845 to 4,383 s each on 16 vCPUs (AMD EPYC, Intel Xeon).", "LAK ground state, with core levels and field gradients, in VASP (167 atoms): 910 s on 16 vCPUs (AMD EPYC).", "HSE06 ground state, with core levels and field gradients, in VASP (167 atoms): 3,245 s on 16 vCPUs (AMD EPYC)."]}